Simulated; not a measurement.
{"subject": "Segregation of Ru to the coincidence interface of Cu(111) with Ru(0001)", "series": ["Guests at the coincidence interface of Cu(111) with Ru(0001), in which the guest changes", "Ru at the interfaces of Cu (fcc), in which the other material or the faces that meet changes"], "method": "Plane-wave PAW r²SCAN, at a cutoff of 450 eV, with no spin–orbit coupling, zero-point energy or entropy. The periodic cell has 139 sites and one guest for every 0.72 nm² of the interface, 9.1 Å from its images. Its size is fixed, and its second interface, whose atoms are held, is 14.7 Å away across the Cu. The learned potential PET-MAD proposed forms at the interface from 25 starts. r²SCAN relaxed 7 of those forms, mostly the likeliest to be lowest. The perfect crystal, in a cell of 108 sites, was searched likewise. The starts had the guest both on sites and in holes, and an atom that it replaces goes to the perfect crystal. A guest beside a vacancy wasn't tried, and a large one may lie lower there. Nor was it tried on the sites of the Ru or inside that, where it may lie lower. Relaxations ran to 0.015 eV/Å, looser than the program's default, on 6 k-points with a Gaussian smearing of 0.25 eV. Each energy is a single point on 35 k-points, at a smearing of 0.15 eV, with a search for lower electronic states, extrapolated to no smearing. In those the program solves a few k-points and interpolates to the rest, which isn't its default, and the search's trials take a coarser mesh. The other cells' meshes are about as dense. The other methods are such single points on r²SCAN's lowest structures, scaled to their own volume of Cu: PBEsol (360 eV, lengths × 0.9964) and RPBE (360 eV, lengths × 1.0269). Neighbours are an element's atoms up to 1.25 times as far as its nearest. A segregation energy is a form's energy less that of the guest's lowest form in the perfect crystal, so a negative one means that the interface binds it. Whether the guest would dissolve or precipitate isn't tested.", "known_errors": "In our tests on 6 cases at interfaces, twice the area moved the lowest segregation energy by 0.04 eV on average (8% of the mean size, and at most 0.11 eV), and the change in the work of separation by 0.07 eV on average (8% of the mean size, and at most 0.18 eV). Harder searches on other potentials found a form over 0.05 eV lower, in the bulk or at the interface, in none of 20 random cases, and on the faces in 4 of 20. None of those tests had a compound wire or SiO2. ", "lab_check": "Too few measurements could be compared to pass or fail our segregation energies at interfaces. Against the only one, a loosely measured enthalpy at Al's interface with Al₂O₃, r²SCAN bound the guest too weakly, by 57% of the measured size.", "clean_interface": {"method": "r²SCAN", "surface_cells_of_wire_and_partner": [13, 12], "angle_between_their_shortest_lattice_vectors_deg": 16.1, "wire_strain_percent": 0, "partner_principal_strains_percent": [-2.7, -2.7], "wire_thickness_A": 14.7, "partner_thickness_A": 8.7, "wire_atoms_in_a_full_layer": 13, "wire_atoms_added_at_the_interface": 0, "wires_outer_layers": [{"atoms": 13, "spacing_from_the_partners_first_layer_A": 2.29}], "pairs_across_the_interface": {"Cu-Ru": {"shortest_A": 2.47, "within_3.34_A": {"pairs_per_nm2": 58.4, "mean_A": 2.85}}}, "work_of_separation_J_m2": 3.27, "work_of_parting_one_layer_within_the_wire_J_m2": 3.22, "found_by": "learned potentials' searches over translations and the number of the wire's atoms, with the lowest forms relaxed in r²SCAN. The orientation and termination were chosen, and the interface was kept sharp."}, "in_the_perfect_crystal": [{"form": "in place of Cu", "r²SCAN": {"site_without_the_guest": {"neighbours": "12 Cu at a mean 2.53 Å", "Voronoi_volume_A3": 11.4}, "guest_to_neighbours_A": {"Cu": [2.55, 2.55, 2.56, 2.56, 2.56, 2.56, 2.56, 2.56, 2.56, 2.56, 2.56, 2.56]}, "guest_Voronoi_volume_A3": 11.8, "largest_move_of_the_host_A": 0.03, "guest_Bader_charge_e": -0.25, "guest_Hirshfeld_moment_muB": 0.0}, "PBEsol": {"guest_Hirshfeld_moment_muB": 0.0}, "RPBE": {"guest_Hirshfeld_moment_muB": 0.0}}], "at_the_interface": [{"form": "in place of Cu, 1.1 Å from the plane", "such_places_per_nm2": 4.17, "r²SCAN": {"site_without_the_guest": {"neighbours": "9 Cu at a mean 2.54 Å and 3 Ru at a mean 2.73 Å", "Voronoi_volume_A3": 12.2}, "guest_to_neighbours_A": {"Cu": [2.48, 2.55, 2.59, 2.6, 2.6, 2.61, 2.63, 2.65, 2.68], "Ru": [2.51, 2.64, 2.73]}, "guest_Voronoi_volume_A3": 12.5, "largest_move_of_the_host_A": 0.17, "guest_Bader_charge_e": -0.16, "guest_Hirshfeld_moment_muB": 0.0, "segregation_energy_eV": -0.4}, "PBEsol": {"guest_Hirshfeld_moment_muB": 0.0}, "RPBE": {"guest_Hirshfeld_moment_muB": 0.0}}, {"form": "in place of Cu, 1.2 Å from the plane (the roomiest site)", "such_places_per_nm2": 4.17, "r²SCAN": {"site_without_the_guest": {"neighbours": "9 Cu at a mean 2.52 Å and 1 Ru at a mean 2.47 Å", "Voronoi_volume_A3": 12.2}, "guest_to_neighbours_A": {"Ru": [2.33], "Cu": [2.53, 2.54, 2.56, 2.57, 2.6, 2.61, 2.61, 2.61, 2.62]}, "guest_Voronoi_volume_A3": 12.8, "largest_move_of_the_host_A": 0.2, "guest_Bader_charge_e": -0.11, "guest_Hirshfeld_moment_muB": 0.0, "segregation_energy_eV": -0.35}}, {"form": "in place of Cu, 1.1 Å from the plane", "such_places_per_nm2": 1.39, "r²SCAN": {"site_without_the_guest": {"neighbours": "9 Cu at a mean 2.54 Å and 3 Ru at a mean 2.68 Å", "Voronoi_volume_A3": 12.0}, "guest_to_neighbours_A": {"Cu": [2.52, 2.53, 2.53, 2.6, 2.6, 2.61, 2.62, 2.62, 2.62], "Ru": [2.6, 2.61, 2.61]}, "guest_Voronoi_volume_A3": 12.3, "largest_move_of_the_host_A": 0.07, "guest_Bader_charge_e": -0.17, "guest_Hirshfeld_moment_muB": 0.0, "segregation_energy_eV": -0.35}}, {"form": "in place of Cu, 1.1 Å from the plane", "such_places_per_nm2": 4.17, "r²SCAN": {"site_without_the_guest": {"neighbours": "9 Cu at a mean 2.54 Å and 3 Ru at a mean 2.81 Å", "Voronoi_volume_A3": 12.2}, "guest_to_neighbours_A": {"Ru": [2.47, 2.61, 3.02], "Cu": [2.48, 2.5, 2.54, 2.6, 2.62, 2.62, 2.63, 2.66, 2.68]}, "guest_Voronoi_volume_A3": 12.5, "largest_move_of_the_host_A": 0.23, "guest_Bader_charge_e": -0.17, "guest_Hirshfeld_moment_muB": 0.0, "segregation_energy_eV": -0.29}}, {"form": "in place of Cu, 1.1 Å from the plane", "such_places_per_nm2": 4.17, "r²SCAN": {"site_without_the_guest": {"neighbours": "9 Cu at a mean 2.53 Å and 3 Ru at a mean 2.80 Å", "Voronoi_volume_A3": 12.2}, "guest_to_neighbours_A": {"Ru": [2.42, 2.74], "Cu": [2.5, 2.51, 2.54, 2.59, 2.59, 2.59, 2.63, 2.66, 2.67]}, "guest_Voronoi_volume_A3": 12.5, "largest_move_of_the_host_A": 0.11, "guest_Bader_charge_e": -0.16, "guest_Hirshfeld_moment_muB": 0.0, "segregation_energy_eV": -0.28}}, {"form": "in place of Cu, 3.2 Å from the plane", "such_places_per_nm2": 4.17, "r²SCAN": {"site_without_the_guest": {"neighbours": "12 Cu at a mean 2.54 Å", "Voronoi_volume_A3": 11.5}, "guest_to_neighbours_A": {"Cu": [2.52, 2.54, 2.55, 2.55, 2.56, 2.56, 2.56, 2.57, 2.57, 2.58, 2.58, 2.59]}, "guest_Voronoi_volume_A3": 11.9, "largest_move_of_the_host_A": 0.04, "guest_Bader_charge_e": -0.23, "guest_Hirshfeld_moment_muB": 0.0, "segregation_energy_eV": 0.02}}, {"form": "in place of Cu, 3.3 Å from the plane (the tightest site)", "such_places_per_nm2": 1.39, "r²SCAN": {"site_without_the_guest": {"neighbours": "12 Cu at a mean 2.52 Å", "Voronoi_volume_A3": 11.3}, "guest_to_neighbours_A": {"Cu": [2.53, 2.53, 2.53, 2.54, 2.55, 2.55, 2.55, 2.55, 2.55, 2.58, 2.58, 2.58]}, "guest_Voronoi_volume_A3": 11.7, "largest_move_of_the_host_A": 0.06, "guest_Bader_charge_e": -0.24, "guest_Hirshfeld_moment_muB": 0.0, "segregation_energy_eV": 0.1}}], "lowest_form": {"segregation_energy_eV": {"r²SCAN": -0.4, "PBEsol": -0.43, "RPBE": -0.4}, "agreement": "The methods agree on the sign. In r²SCAN, PBEsol and RPBE the interface binds the guest. They span 0.03 eV, or 7% of the largest."}, "cohesion": {"method": "The cell is parted between its two materials by 13 Å of vacuum, with a dipole correction, and relaxed. The change in the work of separation is the guest's energy on the faces less that in its lowest form at the interface (Rice and Wang's measure), so a positive one strengthens it and a negative one embrittles it. This is ideal brittle parting, with no plasticity, and it matters only as far as the guest gathers there. r²SCAN relaxed 3 of the potential's forms on the faces. The two materials stay joined at the cell's second interface.", "lab_check": "This sort missed its lab check, of the sign of a guest's effect on adhesion. With the guest in the lowest form that counted on either face, r²SCAN (in some cases r²SCAN+rVV10) had the right sign in 12 of 13 cases where it lowers a measured adhesion, and in 6 of 11 where it raises one (3 of 11 before we found values on oxides' faces unsound, and stopped counting them). With the guest kept on the wire's face those were 9 of 13 and 9 of 11. Most of the measurements are loose, and a bare face can be far more reactive than a real one.", "doubts": ["Some of these results are doubtful; see the notes after them."], "with_the_guest_on_the_face_of_the_wire": {"form": "in place of Cu, 2.0 Å beneath the outermost plane of the face of Cu", "r²SCAN": {"site_without_the_guest": {"neighbours": "12 Cu at a mean 2.52 Å", "Voronoi_volume_A3": 11.4}, "guest_to_neighbours_A": {"Cu": [2.52, 2.52, 2.52, 2.55, 2.55, 2.56, 2.56, 2.56, 2.56, 2.58, 2.58, 2.58]}, "guest_Voronoi_volume_A3": 11.8, "largest_move_of_the_host_A": 0.07, "guest_Bader_charge_e": -0.21, "guest_Hirshfeld_moment_muB": 0.0, "change_in_work_function_eV": 0.02, "segregation_energy_eV": 0.12}, "PBEsol": {"guest_Hirshfeld_moment_muB": 0.0}, "RPBE": {"guest_Hirshfeld_moment_muB": 0.0}, "change_in_work_of_separation_eV_per_guest": {"r²SCAN": 0.53, "PBEsol": 0.55, "RPBE": 0.52}, "at_this_coverage": {"r²SCAN": {"J_m2": 0.12, "percent_of_the_clean_work": 3.6}}, "agreement": "The methods agree on the sign. In r²SCAN, PBEsol and RPBE it raises the work of separation of the interface. They span 0.03 eV, or 5% of the largest."}, "with_the_guest_on_the_face_of_the_other_material": {"form": "added, 1.8 Å beyond the outermost plane of the face of Ru", "r²SCAN": {"guest_to_neighbours_A": {"Ru": [2.38, 2.38, 2.39]}, "largest_move_of_the_host_A": 0.13, "guest_Bader_charge_e": -0.01, "guest_Hirshfeld_moment_muB": 1.16, "change_in_work_function_eV": -0.69, "segregation_energy_eV": 0.55}, "PBEsol": {"guest_Hirshfeld_moment_muB": 0.0}, "RPBE": {"guest_Hirshfeld_moment_muB": 0.0}, "change_in_work_of_separation_eV_per_guest": {"r²SCAN": 0.96, "PBEsol": 1.13, "RPBE": 0.79}, "at_this_coverage": {"r²SCAN": {"J_m2": 0.21, "percent_of_the_clean_work": 6.5}}, "agreement": "The methods agree on the sign. In r²SCAN, PBEsol and RPBE it raises the work of this parting, which isn't the easiest. They span 0.34 eV, or 30% of the largest."}, "notes_on_the_results": {"doubts": ["The clean Cu parts more easily within itself, so this isn't where the joint would break, and its own atoms may also gain by staying on the other face."]}}, "structure": {"about": "The lowest form at the interface, relaxed in r²SCAN, in Å, from the guest outwards. The interface is normal to z.", "cell": [[8.849, 2.189, 0.0], [-6.32, 6.568, 0.0], [0.0, 0.0, 23.36]], "atoms": "Ru 0.00 0.00 0.00; Cu 1.11 -2.21 -0.15; Ru -1.01 0.88 2.12; Cu 1.33 2.16 -0.24; Cu -1.32 2.23 -0.13; Cu -2.59 0.15 -0.11; Cu -1.41 -2.18 -0.13; Cu 2.60 0.04 -0.15; Cu -0.10 -1.42 -2.21; Ru 1.55 0.16 2.14; Cu 1.21 0.75 -2.24; Cu -1.30 0.79 -2.20; Ru -0.31 -1.69 2.12; Ru 0.90 2.72 2.14; Cu 2.45 -1.43 -2.19; Cu -2.61 -1.37 -2.20; Cu -0.05 2.96 -2.23; Ru -2.87 -1.00 2.15; Ru 2.23 -2.45 2.13; Ru 0.08 -0.24 4.27; Cu 3.72 -2.13 -0.10; Ru -1.60 3.44 2.13; Ru -3.49 1.55 2.15; Cu 1.18 -3.59 -2.26; Cu 3.73 0.79 -2.24; Cu -1.38 -3.58 -2.26; Ru 3.43 1.93 2.15; Cu 1.18 -0.68 -4.28; Cu 2.47 2.97 -2.31; Cu -2.57 2.99 -2.21; Cu -3.83 0.83 -2.27; Cu -1.35 -0.65 -4.27; Cu -0.07 1.53 -4.29; Cu -3.92 2.34 -0.18; Ru 4.06 -0.61 2.13; Ru -0.55 2.32 4.26; Ru 1.97 1.59 4.24; Ru -2.44 0.49 4.28; Cu 5.04 0.09 -0.13; Cu -5.04 0.15 -0.26; Ru -1.80 -2.05 4.26; Ru 2.61 -0.97 4.26; Ru 0.72 -2.79 4.26; Cu -0.09 -2.85 -4.30; Cu 2.45 1.52 -4.32; Cu -2.59 1.55 -4.29; Cu 4.97 -1.39 -2.19; Cu 3.70 -0.66 -4.28; Cu 2.46 -2.85 -4.29; Cu -2.63 -2.83 -4.28; Cu -3.87 -0.65 -4.29; Cu 1.18 3.73 -4.31; Cu -1.34 3.73 -4.28; Ru -3.07 3.04 4.26; Ru 1.35 4.15 4.23; Ru 4.51 0.86 4.25; Cu -0.09 0.08 -6.34; Ru -0.96 0.86 6.43; Cu 6.21 -2.24 -0.15; Ru 1.56 0.13 6.42; Ru -4.97 1.22 4.24; Ru -0.34 -1.71 6.43; Ru -5.98 2.33 2.15; Cu 1.18 -2.11 -6.35; Cu 2.43 0.08 -6.36; Cu -1.36 -2.10 -6.34; Cu 1.17 2.28 -6.36; Cu -2.62 0.09 -6.34; Cu -6.50 2.20 -0.27; Cu -1.35 2.29 -6.35; Cu -5.13 1.54 -4.33; Ru 5.14 -1.69 4.26; Ru 0.94 2.69 6.40; Ru 6.64 -1.30 2.13; Ru -2.87 -0.96 6.44; Ru 2.19 -2.43 6.42; Ru -1.59 3.41 6.41; Ru -3.50 1.59 6.41; Ru 3.45 1.96 6.39; Ru 4.09 -0.60 6.41; Cu 3.70 -2.10 -6.35; Cu -3.87 2.28 -6.36; Cu 4.95 0.09 -6.35; Cu -5.15 0.08 -6.37; Cu -0.10 -1.36 -8.39; Ru 0.11 -0.28 8.51; Cu 1.15 0.84 -8.41; Cu -1.37 0.84 -8.39; Ru -0.51 2.31 8.52; Ru -2.42 0.54 8.51; Cu 2.42 -1.37 -8.43; Ru 2.01 1.57 8.52; Cu -2.64 -1.36 -8.39; Cu -0.10 3.05 -8.42; Ru -1.86 -2.06 8.51; Ru 2.61 -0.99 8.54; Ru 0.69 -2.82 8.52; Ru -6.03 2.31 6.39; Cu 6.23 -2.09 -6.35; Cu 3.67 0.82 -8.42; Cu 1.18 -3.56 -8.42; Cu -1.36 -3.54 -8.41; Cu 2.43 3.02 -8.43; Ru 6.62 -1.33 6.41; Cu -3.89 0.82 -8.42; Cu -6.41 2.27 -6.37; Cu -2.62 3.02 -8.43; Ru 1.32 4.13 8.52; Ru -3.05 3.06 8.54; Ru 4.50 0.89 8.52; Cu 4.94 -1.35 -8.43; Ru -4.97 1.25 8.52; Ru 5.12 -1.68 8.54; Cu -1.38 -0.61 -10.41; Cu 1.14 -0.60 -10.46; Cu -0.13 1.63 -10.45; Cu -0.06 -2.81 -10.46; Cu 2.38 1.58 -10.50; Cu -2.65 1.56 -10.47; Cu -0.21 0.24 10.91; Cu 2.38 0.19 10.79; Cu 1.20 -1.94 10.82; Cu 1.08 2.37 10.77; Cu 3.66 -0.62 -10.51; Cu -2.62 -2.81 -10.47; Cu 2.43 -2.82 -10.51; Cu -1.53 2.31 10.82; Cu -1.25 -2.05 10.91; Cu -3.94 -0.65 -10.45; Cu 1.17 3.78 -10.50; Cu -2.71 0.00 10.91; Cu 3.67 -2.06 10.76; Cu -3.96 2.27 10.79; Cu -5.17 1.55 -10.50; Cu 5.00 0.01 10.82; Cu 4.94 -2.78 -10.51; Cu -5.20 0.05 10.77; Cu 6.26 -2.08 10.79; Cu -6.37 2.34 10.77"}, "run_times": ["relaxations with the learned potential PET-MAD, which propose the guest's sites, 3 runs (108 to 139 atoms): 146 to 247 s each on 16 vCPUs (AMD EPYC).", "r²SCAN relaxation, 7 runs (108 to 139 atoms): 95 to 392 s each on 8 vCPUs (AMD EPYC).", "r²SCAN single point, with a search for lower electronic states, in the DFT code, 2 runs (108 to 139 atoms): 354 to 867 s each on 16 vCPUs (AMD EPYC).", "r²SCAN single point, with a search for lower electronic states, in the DFT code, 11 runs (108 to 140 atoms): 28 to 99 s each on one H200.", "PBEsol stresses of the perfect crystal, for its lattice, in the DFT code (1 atoms): 4 s on 16 vCPUs (AMD EPYC).", "PBEsol single point, with a search for lower electronic states, in the DFT code, 2 runs (108 atoms): 319 to 565 s each on 8 vCPUs (AMD EPYC).", "RPBE stresses of the perfect crystal, for its lattice, in the DFT code (1 atoms): 5 s on 16 vCPUs (AMD EPYC).", "RPBE single point, with a search for lower electronic states, in the DFT code, 2 runs (108 atoms): 466 to 758 s each on 8 vCPUs (AMD EPYC).", "r²SCAN relaxation, 8 runs (139 atoms): 13 to 33 s each on one H200.", "r²SCAN relaxation (139 atoms): 24 s on one H100.", "PBEsol single point, with a search for lower electronic states, in the DFT code, 5 runs (139 to 140 atoms): 33 to 40 s each on one H200.", "PBEsol single point, with a search for lower electronic states, in the DFT code (139 atoms): 26 s on one H100.", "RPBE single point, with a search for lower electronic states, in the DFT code, 6 runs (139 to 140 atoms): 28 to 43 s each on one H200.", "r²SCAN relaxation, in which at least one calculation stopped for want of memory: 822 s on 16 vCPUs (Intel Xeon).", "r²SCAN relaxation, 2 runs (139 to 140 atoms): 891 to 1,036 s each on 16 vCPUs (AMD EPYC).", "r²SCAN single point, with a search for lower electronic states, in the DFT code (139 atoms): 81 s on one H100."]}